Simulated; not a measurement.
{"formula": "IrPt2Cu", "space_group": "Cmmm", "property": "barrier to an atom's migration", "of": {"atom": "Pt", "mechanism": "interstitial", "path": "the easiest"}, "method": {"name": "a search for hops in the learned potential PET-MAD, which gave no path to be calculated in r²SCAN", "program": "UPET 0.3.1 and ASE 3.30", "known_error": "For self-interstitials in our tests, plain r²SCAN was within 0.06 eV of the measured barrier in four pure metals, and 0.8 eV above it in platinum."}, "notes": ["Within one search, any second potential only recalculates the energies, with no atom moved, and its figures aren't given here.", "The values leave out spin–orbit coupling."], "values": {"barrier_eV": null}, "structure": {"cell": {"a": 5.413, "b": 7.715, "c": 2.713}, "sites": [["Ir", "2a", 0, 0, 0], ["Pt", "4f", 0.25, 0.25, 0.5], ["Cu", "2b", 0.5, 0, 0]], "relaxed_in": "r²SCAN", "starting_structure": "a calculated one from the Alexandria database"}, "ground_state": {"method": "r²SCAN", "program": "dft", "energy_above_hull_meV_per_atom": 40, "magnetic_order": "none"}, "notes_on_the_results": {"notes": ["No barrier is given, since in the learned potential PET-MAD the atoms round the interstitial rearrange too far for it to be followed from site to site, which can be a sign that the crystal itself is unstable. That rests on structures that the potential relaxed and DFT didn't."]}, "run_times": {"this_property": ["The learned potential PET-MAD, relaxations and nudged elastic bands for an interstitial's hops, unfinished (49 atoms): 49 s on 16 vCPUs (AMD EPYC)."]}}